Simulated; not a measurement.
{"formula": "C16H8In2O10", "space_group": "I4_122", "property": "surface energy and band edges", "of": {"face": "(1 1 0)", "terminations": ["2 O, with C2H4 at 0.59 Å beneath it as cut", "In, with 2 O at 0.76 Å beneath it as cut"]}, "method": {"name": "r²SCAN+rVV10 on a slab, with HSE06 for the band edges that are marked so", "program": "dft", "known_error": "We haven't tested such a face's values against measurement."}, "notes": ["The surface stress is rough: in our test on one face of a metal, it went from 0.8 to 1.9 N/m with the mesh and the thickness.", "The cut breaks 4.4 In–O (2.11 to 2.18 Å) bonds per nm², for the two new faces together.", "The slab's two sides differ, so its energy and stress are their means, and any pair of numbers is in the order of the terminations.", "The slab is bare and stoichiometric. A learned potential (PET-OMat) chose its cut and starting positions, from which r²SCAN+rVV10 relaxed it, with its middle held. A reconstruction may have been missed.", "The remaining notes are on the crystal's structure and ground state.", "The gap in r²SCAN+rVV10 is typically 20 to 30% too narrow, by our tests."], "caution": "Some of these results are doubtful; see the notes after them.", "values": {"mean_surface_energy_J_per_m2": 0.49, "ionisation_energy_eV": null, "electron_affinity_eV": null, "mean_tensile_surface_stress_averaged_over_directions_N_per_m": 0.4, "outer_atoms_move_out_from_slab_middle_A": [{"O": -1.56}, {"In": -0.43}]}, "structure": {"cell": {"a": 15.53, "c": 12.377}, "sites": [["In", "8e", 0.1857, 0.8143, 0], ["H", "8c", 0, 0, 0.1257], ["H", "8f", 0.6864, 0.25, 0.125], ["H", "16g", 0.0641, 0.6228, 0.8261], ["C", "8c", 0, 0, 0.213], ["C", "8c", 0, 0, 0.4403], ["C", "16g", 0.0368, 0.5678, 0.8678], ["C", "16g", 0.0388, 0.5668, 0.9803], ["C", "16g", 0.0842, 0.6368, 0.0403], ["O", "8f", 0.7482, 0.25, 0.125], ["O", "16g", 0.095, 0.7074, 0.992], ["O", "16g", 0.1091, 0.6181, 0.1347]], "relaxed_in": "r²SCAN+rVV10", "starting_structure": "a measured one from the Crystallography Open Database", "slab": {"atoms": 144, "thickness_A": 22.0, "surface_cell": {"a": 12.38, "b": 12.61, "gamma": 60.6}}}, "ground_state": {"method": "r²SCAN+rVV10", "program": "dft", "energy_above_hull_meV_per_atom": 179, "magnetic_order": "none"}, "notes_on_the_results": {"notes": ["Once relaxed, the slab seems to have an electric field inside, which tilts its levels from one face to the other. So its levels are unreliable, and aren't given as values.", "Relaxing moves O atoms by up to 1.9 Å, so the values are of a face that has rearranged, and may no longer end as it was cut.", "The slab has next to no gap, because its faces have states of their own or charge passes between them. Moments or a larger reconstruction could open a gap and lower the energy."]}, "run_times": {"this_property": ["The learned potential PET-OMat, first guess at the structure, which DFT may not use (72 atoms): 18 s on 4 vCPUs (AMD EPYC).", "The learned potential PET-OMat, screening and relaxations of candidate slabs, 7 runs: from 9 s (at most 128 atoms) to 15 min (at most 200 atoms, 5 faces) on 16 vCPUs, summing to 42 min.", "r²SCAN+rVV10 relaxation in a fixed cell, 7 runs (cell with vacuum): from 68 s (72 atoms, 4 k-points, 11 steps) to 7.0 min (144 atoms, 9 k-points, 20 steps) on 16 vCPUs (AMD EPYC), summing to 25 min.", "r²SCAN+rVV10 single point, 21 runs: from 19 s (72 atoms, 12 k-points) to 15 min (216 atoms, 15 k-points, cell with vacuum) on 16 vCPUs, summing to 73 min.", "r²SCAN+rVV10 single point with band energies, 3 runs: from 11 s (72 atoms, 2×2×2 k-mesh, bands at 1 k-point) to 5.5 min (144 atoms, 25 k-points, bands at 14 k-points, cell with vacuum) on 16 vCPUs (AMD EPYC), summing to 11 min.", "HSE06 single point with band energies (72 atoms, 2×2×2 k-mesh, bands at 3 k-points): 2.1 min on 32 vCPUs (AMD EPYC).", "HSE06 single point, 2 runs (cell with vacuum): 1.8 min (72 atoms, 4 k-points) and 1.9 min (144 atoms, 1 k-point) on 16 vCPUs (AMD EPYC).", "Together these used 42 vCPU-hours.", "These runs were for 6 cuts of its faces together."]}}